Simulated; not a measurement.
{"formula": "KCaMoCl6", "space_group": "P-31c", "property": "magnetic ground state among collinear orders", "method": {"name": "r²SCAN+U+rVV10 (U = 2.7 eV on Mo)", "program": "dft", "known_error": "On oxides and halides with a U in our tests, it told rightly whether a magnet has a net moment or is an antiferromagnet in 158 of 184, missed measured ordered moments by 0.3 μB on average, and gave an order to 10 of 11 that really have none. Its competing phases and elements may have used any of our builds. Put on one zero, their energies agreed within 0.13 meV per atom in nine of ten, but about one magnetic run in fifty ended in another state."}, "notes": ["The moments are spins alone, and a site's is that within a sphere whose radius is about 0.4 of its atom's shortest bond. That holds only a third to three quarters of a 4d or 5d ion's spin."], "caution": "Some of these results are doubtful; see the notes after them.", "values": {"magnetic_order": "ferromagnetic", "kind_of_order_is_decided_in_this_method": false, "net_moment_μB_per_formula_unit": 3.0, "magnetisation_T": 0.13, "site_moments_μB": {"Mo": 2.17}}, "structure": {"cell": {"a": 6.783, "c": 13.025}, "sites": [["K", "2b", 0, 0, 0], ["Ca", "2c", "1/3", "2/3", 0.25], ["Mo", "2d", "2/3", "1/3", 0.25], ["Cl", "12i", 0.0277, 0.3788, 0.639]], "relaxed_in": "r²SCAN+U+rVV10 (U = 2.7 eV on Mo)", "starting_structure": "a calculated one from the Alexandria database"}, "ground_state": {"method": "r²SCAN+U+rVV10", "program": "dft", "energy_above_hull_meV_per_atom": 14}, "notes_on_the_results": {"notes": ["The lowest orders that were compared lie within 1 meV per magnetic atom of each other, so in this method the crystal would order only below about 10 K, if at all, unless other pairs of spins couple more strongly.", "The magnetic order is undecided, since the lowest states are too close to rank with confidence. One of them has opposed spins and no net moment, and the values are for another.", "This is the lowest state found from seven collinear starts. With the full k-points, and relaxed only where that promised a gain, the best other state, in which the share of Mo–Mo pairs that are opposed is none at 6.78 Å and all at 7.60 Å, lies within 0.1 meV per Mo of it. The gap depends on the order: in r²SCAN+U+rVV10 and on the same k-points, another state, with opposed spins and no net moment, has a gap that is 0.07 eV wider.", "The gap in r²SCAN+U+rVV10 may be too narrow, but a U on Mo or W can also open a gap in a crystal that is really a metal."]}}